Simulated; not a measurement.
{"formula": "CuNiS2", "space_group": "P-4m2", "property": "magnetic ordering temperature, exchange couplings and magnons", "method": {"name": "r²SCAN linear response, with a classical Monte Carlo", "program": "The DFT code and UppASD 6.0.2"}, "notes": ["The spins are turned slightly, with all the electrons free to relax, and the energy is mapped on E = −Σ J e·e over pairs of unit vectors, so a positive J favours parallel spins.", "The model leaves out anisotropy, which can hold a collinear order against a small gain.", "The Curie–Weiss temperature is much rougher than an ordering temperature, and can have the wrong sign where couplings compete.", "A coupling's neighbours are the number of such pairs that an atom of its first site has, on average.", "The remaining notes are on the crystal's structure and ground state.", "Without a U, r²SCAN can turn an insulating sulfide or selenide with moments into a metal, as r²SCAN did GaV₄S₈ in our tests, though most such metals had no gap in HSE06 either.", "r²SCAN can give a metal moments that are too large, or that the real one lacks, and can choose the wrong order."], "caution": "Some of these results are doubtful; see the notes after them.", "values": {"neel_temperature_K": null, "mean_field_temperature_K": null, "curie_weiss_temperature_K": -331, "model_keeps_the_order": false, "magnon_bandwidth_meV": null, "mean_spins_with_what_they_induce_μB": {"Ni": 1.37}, "chief_couplings": [{"pair": "Ni–Ni", "distance_Å": 3.63, "neighbours": 4, "spins": "opposed", "J_meV": -14.7}, {"pair": "Ni–Ni", "distance_Å": 5.11, "neighbours": 1, "spins": "opposed", "J_meV": -7.5}, {"pair": "Ni–Ni", "distance_Å": 5.11, "neighbours": 1, "spins": "parallel", "J_meV": -0.5}, {"pair": "Ni–Ni", "distance_Å": 5.13, "neighbours": 4, "spins": "parallel", "J_meV": 2.0}, {"pair": "Ni–Ni", "distance_Å": 6.26, "neighbours": 4, "spins": "parallel", "J_meV": -3.3}, {"pair": "Ni–Ni", "distance_Å": 6.26, "neighbours": 4, "spins": "opposed", "J_meV": 0.2}, {"pair": "Ni–Ni", "distance_Å": 7.24, "neighbours": 4, "spins": "parallel", "J_meV": -4.1}, {"pair": "Ni–Ni", "distance_Å": 7.24, "neighbours": 4, "spins": "opposed", "J_meV": -3.0}, {"pair": "Ni–Ni", "distance_Å": 9.59, "neighbours": 8, "spins": "parallel", "J_meV": 0.7}, {"pair": "Ni–Ni", "distance_Å": 9.59, "neighbours": 8, "spins": "opposed", "J_meV": -0.3}, {"pair": "Ni–Ni", "distance_Å": 10.88, "neighbours": 2, "spins": "opposed", "J_meV": 1.4}, {"pair": "Ni–Ni", "distance_Å": 10.88, "neighbours": 2, "spins": "opposed", "J_meV": 0.7}]}, "structure": {"cell": {"a": 3.628, "c": 5.108}, "sites": [["Cu", "1a", 0, 0, 0], ["Ni", "1c", 0.5, 0.5, 0.5], ["S", "2g", 0, 0.5, 0.2608]], "relaxed_in": "r²SCAN", "starting_structure": "a calculated one from the Alexandria database"}, "ground_state": {"method": "r²SCAN", "program": "dft", "energy_above_hull_meV_per_atom": 32, "magnetic_order": "antiferromagnetic"}, "notes_on_the_results": {"notes": ["In this calculation it is a metal.", "All of one atom's couplings add up to: Ni +64.4 meV. In such a sum each counts as positive where it favours this order. The model fades them out between 12 and 24 Å, and each sum is of the faded ones, though the chief couplings are given whole. Pairs that the crystal's symmetry relates have different couplings in this order, which no Heisenberg model on a rigid lattice would give. The couplings are therefore averaged, and then add up to: Ni +65.4 meV. In the model, parallel spins lie 76 meV per spin above this order, with the structure held.", "Cooled in UppASD, the model ends in a spiral or canted state, 6.7 meV per spin below this order. That gain is 17.0% of the cooled state's energy. In that state the Ni–Ni pairs at 6.26 Å that are opposed in this order have a mean cosine of +0.92, and the Ni–Ni pairs at 7.24 Å that are parallel in this order have a mean cosine of −0.85. That is for the averaged couplings. With those that were calculated, a small turn lowers this order's energy markedly, so a canted state or another order may lie lower.", "In a classical Monte Carlo (UppASD) the cooled state orders at 180 K, against 303 K in mean field. Since that state isn't the collinear order that was calculated, neither of its temperatures is given as a value. Couplings from small turns may not hold so far from the calculated order, so they suggest only that turning some spins would lower it.", "The response is on a k-mesh of 512 points, with a smearing of 0.1 eV.", "A metal's distant couplings converge slowly. In our test on 142 metals of up to 16 atoms, by the force theorem, a k-mesh 1.5 times as fine, with the couplings faded out by 36 Å, changed the mean-field temperature by a median 1%. It changed those stiffnesses and magnon speeds that we would give as values by a median 3%, and one in ten by over 14%, and it reversed the order's stability against small turns in 9 of the metals.", "The remaining notes are on the crystal's structure and ground state.", "Another structure of this formula, one from Alexandria in space group Cmc2_1, lies 12 meV per atom below the crystal."]}, "run_times": {"this_property": ["r²SCAN single point (16 atoms, 64 k-points, spin-polarised, light settings): 31 s on 4 vCPUs (Intel Xeon).", "r²SCAN single point with exchange couplings (16 atoms, 512 k-points, spin-polarised): 7.7 min on 16 vCPUs (Intel Xeon).", "UppASD, classical Heisenberg Monte Carlo temperature scan with the model's ground state (4 spins and 1,728 couplings per cell, supercells of some thousands of spins): 13 min on 2 vCPUs (Intel Xeon).", "Together these used 2.5 vCPU-hours."]}}